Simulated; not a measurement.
{"formula": "C11H17CdCl2N3", "space_group": "P-1", "property": "refractive index and optical absorption", "method": {"name": "r²SCAN+rVV10 by independent particles, moved to HSE06's gap, without excitons, local fields, phonons or spin–orbit coupling", "program": "dft", "known_error": "In our tests on three crystals of molecules or rare-gas atoms the refractive index was 6 to 9% too high, partly because their relaxed cells are denser than the measured ones."}, "notes": ["Local fields, which are strong in a molecule or a molecular ion, would lower the index most along its bonds, and can halve the birefringence.", "The onsets rest on HSE06's gap, which is too narrow in such crystals, and leave out excitons, which lower a real edge and so take back much of that error, or reverse it. In our two tests, that gap lay 0.3 and 0.4 eV above the measured edge of absorption.", "Coordinates of k are in the reciprocal axes of the conventional cell.", "The remaining notes are on the crystal's structure and ground state.", "In a crystal of molecules, the gap in r²SCAN+rVV10 was typically 35 to 45% narrower than by G₀W₀ in our tests."], "values": {"refractive_index_at_long_wavelengths": 1.72, "electronic_permittivity": 2.97, "refractive_index_at_589_nm": 1.76, "refractive_index_at_589_nm_by_polarisation": {"at 39° from c": 1.62, "at 12° from a": 1.77, "at 32° from b": 1.89}, "birefringence_at_long_wavelengths": 0.224, "birefringence_at_589_nm": 0.265, "abbe_number": 25, "onset_of_direct_absorption_at_1_per_μm_eV": 3.9, "onset_above_band_gap_eV": 0.34, "onset_of_direct_absorption_at_10_per_μm_eV": 4.35, "direct_absorption_at_589_nm_per_μm": 0, "efficiency_of_an_ideal_solar_cell_0.5_μm_thick_by_direct_absorption_percent": 0.4}, "structure": {"cell": {"a": 7.521, "b": 8.781, "c": 11.745, "alpha": 98.36, "beta": 104.83, "gamma": 110.72}, "sites": [["N", "2i", 0.0483, 0.4179, 0.3204], ["N", "2i", 0.0463, 0.7116, 0.2731], ["N", "2i", 0.3353, 0.7726, 0.1109], ["H", "2i", -0.0204, 0.8173, 0.0635], ["H", "2i", 0.0754, 0.108, 0.7353], ["H", "2i", 0.0547, 0.6428, 0.9693], ["H", "2i", 0.0653, 0.9263, 0.5736], ["H", "2i", 0.0925, 0.0327, 0.138], ["H", "2i", 0.1821, 0.2518, 0.34], ["H", "2i", 0.212, 0.3394, 0.6788], ["H", "2i", 0.1877, 0.9691, 0.3389], ["H", "2i", 0.2592, 0.7515, 0.921], ["H", "2i", 0.2407, 0.5622, 0.9649], ["H", "2i", 0.3446, 0.8482, 0.5515], ["H", "2i", 0.3642, 0.5913, 0.6129], ["H", "2i", 0.3465, 1.0028, 0.075], ["H", "2i", 0.3618, 0.1147, 0.7793], ["H", "2i", 0.4029, 0.1028, 0.9336], ["H", "2i", 0.4201, 1.0055, 0.2301], ["H", "2i", 0.4274, 0.2973, 0.8978], ["Cd", "2i", 0.2859, 0.6069, 0.2539], ["C", "2i", 0.0582, 0.281, 0.3517], ["C", "2i", 0.0952, 0.3789, 0.6935], ["C", "2i", 0.0608, 0.8768, 0.2599], ["C", "2i", 0.0799, 0.8177, 0.601], ["C", "2i", 0.1, 0.5374, 0.6659], ["C", "2i", 0.1002, 0.9116, 0.1435], ["C", "2i", 0.2145, 0.6763, 0.9841], ["C", "2i", 0.2351, 0.7739, 0.5884], ["C", "2i", 0.2462, 0.631, 0.6216], ["C", "2i", 0.308, 0.9307, 0.1409], ["C", "2i", 0.4509, 0.1828, 0.874], ["Cl", "2i", 0.3534, 0.379, 0.1451], ["Cl", "2i", 0.4126, 0.2099, 0.5651]], "relaxed_in": "r²SCAN+rVV10", "starting_structure": "a measured one from the Crystallography Open Database"}, "ground_state": {"method": "r²SCAN+rVV10", "program": "dft", "energy_above_hull_meV_per_atom": 161, "magnetic_order": "none"}, "notes_on_the_results": {"notes": ["Every transition is moved up by 1.04 eV, which makes the least direct gap 3.56 eV, as in HSE06. That is also its band gap.", "The transition across r²SCAN+rVV10's least direct gap, at the zone-boundary point k = (−0.5, 0.5, 0.5), is forbidden or nearly so: its Kane energy 2|p|²/m is under 0.01 eV. The first transition at that point whose mean Kane energy is 1 eV or more lies 2.36 eV higher.", "Direct absorption that is under 1 per μm, but can still matter in a thick piece, begins at the least direct gap of 3.56 eV.", "Some polarisation reaches 1 per μm at 3.58 eV, and at 4.30 eV all of them do, a spread of 0.72 eV. The first polarisation lies at 28° from b and the last at 37° from c, 89° apart. In between, the strongest absorption falls back to 0.07 per μm, at 3.79 eV.", "Up to 11 eV, the mean ε₂, smoothed by 0.1 eV, has 6 peaks, of which the lowest in energy and the most prominent are 1.9 at 4.6 eV, 1.7 at 5.2 eV, 1.6 at 5.8 eV and 2.7 at 7.0 eV.", "The remaining notes are on the crystal's structure and ground state.", "Its volume ends 6% smaller than in the measured structure from which it began. The calculation leaves out thermal and zero-point expansion."]}, "run_times": {"this_property": ["HSE06 single point with band energies (68 atoms, 18 k-points, bands at 6 k-points): 87 s on 32 vCPUs (Intel Xeon).", "r²SCAN+rVV10 single point with independent-particle optics (68 atoms, 30 k-points, 274 bands, k·p interpolation between the k-points): 89 s on 16 vCPUs (Intel Xeon).", "r²SCAN+rVV10 single point with independent-particle optics (68 atoms, 30 k-points, 1 k-point for the optics, 95 empty bands): 59 s on 16 vCPUs (Intel Xeon).", "Together these used 86 vCPU-minutes."]}}